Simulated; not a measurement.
{"formula": "V4Fe2Si5", "space_group": "Ibam", "property": "phonon spectrum", "method": {"name": "harmonic phonons by finite displacements in r²SCAN", "program": "The DFT code for the forces and phonopy 4.13 for the interpolation, with our own scripts for the force constants and sums", "known_error": "In our tests on crystals that r²SCAN makes magnetic metals, the highest optical frequency at Γ, without any longitudinal shift, was typically 4% from the measured one and at worst 19% (12 crystals), but it gave a stable ferromagnet (hcp Co) a large imaginary mode in two programs."}, "notes": ["The force constants are from frozen waves at 5 distinct wavevectors, on a superlattice that is at least 9 Å across.", "The electrons are smeared by 0.15 eV, which weakens any anomaly that comes from the Fermi surface.", "On a superlattice under 10 Å across the displacements may be off by 5% or more, since it has few of the long waves on which they rest.", "The sums over the modes are given whether or not the crystal survives to each temperature, and leave out anharmonicity, thermal expansion, the electrons' part and the spins' part.", "The k-points can move a metal's low modes far: in our tests a denser mesh raised one by half in one metal, and made a large imaginary one real in another.", "An instability that the Fermi surface causes between the calculated wavevectors could be missed, as could a weak one to a uniform strain.", "The Debye temperature is that of a Debye spectrum with the same mean frequency, and can lie far from the usual one, which rests on the sound waves.", "The dispersion's lines are in the reciprocal axes of the conventional cell, and run from Γ up to the wave that doubles the primitive cell. A point with * is interpolated, which is least sure for the lowest branches, and can make a real mode imaginary. On a superlattice under 10 Å across, a low mode with * can be off by half or more, as one was in our test of HfVGe.", "Wavevectors q are in the reciprocal axes of the conventional cell.", "The remaining notes are on the crystal's structure and ground state.", "r²SCAN puts the magnetic metals Cr, Fe and Co too low in energy beside many of their compounds, so one that has been made can seem unstable, most of all where that element is among its competing phases.", "r²SCAN can give a metal moments that are too large, or that the real one lacks, and can choose the wrong order."], "caution": "The crystal's structure or ground state is in some doubt; see the notes after the results.", "values": {"has_imaginary_modes": false, "highest_frequency_cm-1": 557, "optical_frequencies_at_gamma_cm-1": [123, 130, 145, 161, 168, 172, 172, 173, 174, 179, 179, 181, 181, 190, 191, 192, 194, 202, 204, 207, 218, 221, 230, 232, 241, 244, 256, 264, 267, 272, 275, 276, 279, 309, 310, 311, 315, 317, 319, 326, 327, 330, 335, 337, 341, 348, 349, 364, 377, 391, 395, 401, 408, 414, 415, 423, 426, 468, 477, 477, 483, 483, 557], "frequencies_at_zone_boundary_cm-1": {"q = (0, 0, 1)": [86, 87, 94, 97, 143, 146, 151, 160, 160, 164, 165, 169, 169, 178, 192, 194, 196, 196, 200, 201, 204, 204, 211, 216, 220, 226, 237, 241, 242, 245, 250, 261, 264, 266, 276, 277, 301, 302, 305, 319, 319, 321, 322, 325, 326, 336, 340, 341, 345, 346, 351, 362, 397, 397, 410, 425, 426, 428, 434, 447, 462, 468, 471, 479, 480, 556], "q = (1/2, 1/2, 0)": [93, 99, 102, 116, 134, 144, 147, 150, 159, 167, 168, 169, 179, 180, 181, 181, 183, 191, 197, 202, 207, 207, 211, 214, 223, 225, 226, 231, 233, 257, 262, 267, 269, 274, 279, 284, 294, 296, 306, 308, 313, 317, 322, 325, 333, 334, 340, 346, 346, 346, 358, 367, 382, 392, 409, 414, 417, 427, 432, 437, 471, 471, 478, 481, 483, 556], "q = (0, 1/2, 1/2)": [115, 115, 144, 144, 161, 161, 165, 165, 174, 174, 175, 175, 176, 176, 189, 189, 195, 195, 207, 207, 216, 216, 224, 224, 228, 228, 235, 235, 245, 245, 263, 263, 272, 272, 281, 281, 291, 291, 292, 292, 304, 304, 320, 320, 332, 332, 339, 339, 347, 347, 371, 371, 397, 397, 421, 421, 429, 429, 450, 450, 458, 458, 474, 474, 477, 477], "q = (1/2, 0, 1/2)": [132, 132, 141, 141, 158, 158, 162, 162, 170, 170, 175, 175, 182, 182, 191, 191, 197, 197, 203, 203, 215, 215, 220, 220, 227, 227, 233, 233, 260, 260, 267, 267, 277, 277, 282, 282, 285, 285, 288, 288, 301, 301, 313, 313, 336, 336, 337, 337, 348, 348, 372, 372, 385, 385, 425, 425, 428, 428, 456, 456, 458, 458, 475, 475, 477, 477]}, "dispersion_cm-1": {"(ζ, 0, 0)": {"ζ = 0": [0, 0, 0, 123, 130, 145, 161, 168, 172, 172, 173, 174, 179, 179, 181, 181, 190, 191, 192, 194, 202, 204, 207, 218, 221, 230, 232, 241, 244, 256, 264, 267, 272, 275, 276, 279, 309, 310, 311, 315, 317, 319, 326, 327, 330, 335, 337, 341, 348, 349, 364, 377, 391, 395, 401, 408, 414, 415, 423, 426, 468, 477, 477, 483, 483, 557], "ζ = 1/2*": [93, 93, 112, 121, 127, 134, 146, 152, 159, 168, 170, 172, 173, 180, 181, 187, 188, 192, 194, 199, 203, 209, 218, 218, 219, 222, 226, 229, 233, 255, 261, 264, 270, 279, 284, 285, 289, 296, 307, 308, 314, 317, 321, 326, 330, 334, 344, 344, 346, 346, 356, 365, 382, 393, 409, 419, 423, 427, 429, 430, 472, 474, 476, 481, 483, 556], "ζ = 1": [86, 87, 94, 97, 143, 146, 151, 160, 160, 164, 165, 169, 169, 178, 192, 194, 196, 196, 200, 201, 204, 204, 211, 216, 220, 226, 237, 241, 242, 245, 250, 261, 264, 266, 276, 277, 301, 302, 305, 319, 319, 321, 322, 325, 326, 336, 340, 341, 345, 346, 351, 362, 397, 397, 410, 425, 426, 428, 434, 447, 462, 468, 471, 479, 480, 556]}, "(0, ζ, 0)": {"ζ = 0": [0, 0, 0, 123, 130, 145, 161, 168, 172, 172, 173, 174, 179, 179, 181, 181, 190, 191, 192, 194, 202, 204, 207, 218, 221, 230, 232, 241, 244, 256, 264, 267, 272, 275, 276, 279, 309, 310, 311, 315, 317, 319, 326, 327, 330, 335, 337, 341, 348, 349, 364, 377, 391, 395, 401, 408, 414, 415, 423, 426, 468, 477, 477, 483, 483, 557], "ζ = 1/2*": [46, 49, 87, 117, 123, 145, 147, 162, 164, 164, 170, 171, 176, 188, 188, 193, 194, 196, 197, 200, 202, 204, 206, 219, 223, 224, 239, 239, 242, 244, 262, 266, 269, 271, 273, 275, 303, 307, 311, 316, 316, 318, 323, 326, 328, 337, 341, 343, 347, 349, 349, 369, 395, 397, 405, 417, 422, 425, 426, 433, 466, 473, 474, 481, 482, 556], "ζ = 1": [86, 87, 94, 97, 143, 146, 151, 160, 160, 164, 165, 169, 169, 178, 192, 194, 196, 196, 200, 201, 204, 204, 211, 216, 220, 226, 237, 241, 242, 245, 250, 261, 264, 266, 276, 277, 301, 302, 305, 319, 319, 321, 322, 325, 326, 336, 340, 341, 345, 346, 351, 362, 397, 397, 410, 425, 426, 428, 434, 447, 462, 468, 471, 479, 480, 556]}, "(0, 0, ζ)": {"ζ = 0": [0, 0, 0, 123, 130, 145, 161, 168, 172, 172, 173, 174, 179, 179, 181, 181, 190, 191, 192, 194, 202, 204, 207, 218, 221, 230, 232, 241, 244, 256, 264, 267, 272, 275, 276, 279, 309, 310, 311, 315, 317, 319, 326, 327, 330, 335, 337, 341, 348, 349, 364, 377, 391, 395, 401, 408, 414, 415, 423, 426, 468, 477, 477, 483, 483, 557], "ζ = 1/2*": [111, 118, 135, 151, 161, 162, 166, 166, 171, 175, 177, 178, 181, 183, 186, 188, 190, 193, 203, 205, 216, 219, 221, 224, 226, 232, 236, 239, 241, 244, 262, 268, 269, 270, 280, 282, 290, 291, 295, 297, 300, 304, 317, 327, 327, 331, 339, 341, 346, 348, 370, 371, 396, 400, 420, 423, 424, 433, 449, 450, 458, 458, 474, 475, 476, 477], "ζ = 1": [86, 87, 94, 97, 143, 146, 151, 160, 160, 164, 165, 169, 169, 178, 192, 194, 196, 196, 200, 201, 204, 204, 211, 216, 220, 226, 237, 241, 242, 245, 250, 261, 264, 266, 276, 277, 301, 302, 305, 319, 319, 321, 322, 325, 326, 336, 340, 341, 345, 346, 351, 362, 397, 397, 410, 425, 426, 428, 434, 447, 462, 468, 471, 479, 480, 556]}}, "density_of_states": {"bin_width_cm-1": 40, "percent_of_modes": [0, 1, 2, 8, 17, 15, 10, 11, 12, 5, 8, 7, 2, 1]}, "mean_frequency_cm-1": 282, "mean_frequency_by_element_cm-1": {"V": 241, "Fe": 229, "Si": 337}, "debye_temperature_of_the_mean_frequency_K": 542, "widest_gap_cm-1": 0, "zero_point_energy_meV_per_atom": 52.5, "vibrational_free_energy_meV_per_atom": {"50 K": 52, "100 K": 51, "200 K": 42, "298 K": 24, "600 K": -69, "1000 K": -251}, "vibrational_entropy_J_per_K_mol_atoms": {"50 K": 0.6, "100 K": 4.1, "200 K": 13.4, "298 K": 21.2, "600 K": 37.2, "1000 K": 49.6}, "isochoric_heat_capacity_J_per_K_mol_atoms": {"50 K": 2.0, "100 K": 8.9, "200 K": 17.7, "298 K": 21.1, "600 K": 23.9, "1000 K": 24.6}, "isochoric_specific_heat_at_298_K_J_per_g_K": 0.51, "mean_on_site_force_constant_N_per_m": {"V": 198, "Fe": 198, "Si": 205}, "rms_displacement_along_one_axis_at_298_K_Å": {"V": 0.062, "Fe": 0.065, "Si": 0.064}, "rms_displacement_along_one_axis_at_0_K_Å": {"V": 0.04, "Fe": 0.039, "Si": 0.045}, "rms_displacement_by_axis_at_298_K_Å": {"V": {"a": 0.059, "b": 0.06, "c": 0.068}, "Fe": {"a": 0.078, "b": 0.061, "c": 0.054}, "Si": {"a": 0.063, "b": 0.061, "c": 0.069}}}, "structure": {"cell": {"a": 7.473, "b": 15.376, "c": 4.724}, "sites": [["V", "8j", 0.1103, 0.1401, 0], ["V", "8j", 0.2473, 0.4371, 0], ["Fe", "8g", 0, 0.306, 0.25], ["Si", "4a", 0, 0, 0.25], ["Si", "8j", 0.0833, 0.5681, 0], ["Si", "8j", 0.2056, 0.7843, 0]], "relaxed_in": "r²SCAN", "starting_structure": "a calculated one from the Alexandria database"}, "ground_state": {"method": "r²SCAN", "program": "dft", "energy_above_hull_meV_per_atom": 20, "magnetic_order": "ferromagnetic", "kind_of_order_is_decided_in_this_method": false}, "notes_on_the_results": {"notes": ["The zone's boundary is listed only where a wave doubles the cell. The softest mode there has 38% of its kinetic energy on Fe, 31% on Si and 30% on V, and moves the atoms mostly along c.", "The spectrum has no gap wider than 6 cm⁻¹.", "The forces are those of its calculated ferromagnetic order at 0 K.", "The remaining notes are on the crystal's structure and ground state.", "The magnetic order is undecided, since the lowest states are too close to rank with confidence."]}, "run_times": {"this_property": ["r²SCAN single point, 89 runs (spin-polarised): from 2.6 min (22 atoms, 192 k-points) to 22 min (44 atoms, 96 k-points) on 16 vCPUs, summing to 13 h.", "phonopy, phonon spectrum and thermal properties from given force constants (22 atoms): 3 s on 4 vCPUs (AMD EPYC).", "phonopy, phonon density of states from given force constants (22 atoms): 2 s on 4 vCPUs (AMD EPYC).", "phonopy, phonon dispersion from given force constants (22 atoms): 1 s on 4 vCPUs (AMD EPYC).", "Together these used 204 vCPU-hours."]}}